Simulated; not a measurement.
{"property": "core-level binding energies and their shifts (XPS)", "surface": "bare AlN(10-10)", "species": "SiMe3(NHSiMe3) (hexamethyldisilazane), adsorbed whole. Its N is bonded to 1 Al of the surface. It donates 1 hydrogen bond.", "structure_from": "r²SCAN+rVV10 in our DFT code relaxed it, after a search with a learned potential. It's the lowest structure found in which the adsorbate stays whole, but the search also met a lower product of a reaction. In that functional it lies at -2.17 eV from the clean slab and the free adsorbate.", "series": ["Core levels after adsorption of trimethylsilyl compounds, Me3SiX, on bare AlN(10-10), changing the group X", "Core levels after adsorption of SiMe3(NHSiMe3) on the bare nonpolar faces of hexagonal semiconductors, changing the compound"], "slab": "The slab was cut from the bulk crystal, with 4 bilayers and a bare, relaxed back. The lowest 2 are held. Its pattern was then repeated in a wider cell. Here its cell has 88 Al, 89 N, 2 Si, 6 C and 19 H in all, on 1.70 nm², which makes 0.59 of the added species per nm².", "definition": "A binding energy is the energy that takes one electron out of that atom's core shell, with the other electrons relaxed and the nuclei held, as in the main line of an X-ray photoelectron spectrum (XPS). It counts from the clean face's vacuum level, with the substrate's own lines held where they are on the clean face, as spectra are aligned in practice. A measured spectrum counts from the sample's Fermi level, and so lies several eV lower, so it's the distances between the lines here, the substrate's included, that compare with one. A shift is this line less the other, so that a positive one is a higher binding energy. Its initial-state part is the change in the depth of the shell's Kohn–Sham level without a hole, and its final-state part is the rest, which is negative where the hole is better screened. Satellites, multiplets and vibrations are left out.", "method": "Plane-wave PAW DFT in VASP 6.6.1, in r²SCAN, HSE06 and PBEsol, all on that one structure, with a cutoff of 450 eV, real-space projectors, Gaussian smearing of 0.05 eV, the Γ point, and the Coulomb kernel cut off across the vacuum. The PAW files are Al_GW, N_GW, Si_GW, C and H. Each energy is the difference of two self-consistent total energies, with and without the hole (ΔSCF). The hole is spherical and has no spin, and the rest of the core is frozen. The runs have no spin. The electron leaves the slab. Our own classical correction turns the thin slab, with a hole in every cell, into a thick solid with one hole. It treats the hole as a charge in a layered dielectric (after Komsa and Pasquarello, Phys. Rev. Lett. 110, 095505, 2013), whose permittivity is the slab's own answer to a field in r²SCAN. With a hole the bands' fillings are held, with few or no empty bands, so VASP's warnings of too few bands and of their order are expected. The energy is minimised until a step gains under 3 meV, or for at most 16 steps (twice, if those still gain over 30), in PBEsol from the ground state's orbitals, and then in each other functional from the last one's. That aims at the state which grows out of the ground state, though where the hole pulls an empty level down, electrons can drift into it. Charges are Bader's, from critic2, and count the hole's own. They're only a rough guide to a shift, since a hole makes its atom's basin swell, and the border between two atoms of one element moves easily. So a species' gain of Bader electrons overstates what the hole draws from the slab, most of all where its atom is bonded to the surface. A bond here is a distance within about 0.4 Å of the sum of two covalent radii.", "scale": "The calculation gives only differences, so each functional is made to match one measured line of each element, which no shift depends on: Si 2p3/2 at 107.1 eV in SiH4 gas (our estimate from the 107.3 eV that Ozaki et al., 2016 give for Si 2p, which we take for the doublet's centre); N 1s at 405.52 eV in NH3 gas (as given by Jana and Herbert, 2023); C 1s at 290.84 eV in CH4 gas (as given by Wang and Chong, 2025); Al 2p3/2 at 72.7 eV from the Fermi level in aluminium (as given by Preobrajenski et al., 2021), with HSE06 made to match r²SCAN on AlCl3 gas instead. ", "known_errors": "Our lab check was on OH, water and small molecules on oxides, half of them on TiO₂. r²SCAN missed 14 measured shifts between two lines of one element in one sample by 0.30 eV on average, or 11% of their mean size (HSE06 by 0.31 eV and PBEsol by 0.29 eV), and by 1.1 at most, and had the right sign in 14 of the 14 of 0.2 eV or more. It missed 4 distances between lines of unlike elements by 0.34 eV on average, or 0.16% (HSE06 by 0.26 eV and PBEsol by 0.53 eV), and by 0.5 at most. That met our own marks. It had no case like this one, with such a species on this sort of substrate, so these values' errors may be larger. The scale of Al is set in a metallic crystal, and carries over to other materials less well. On such scales r²SCAN's binding energies of gases were off from measurements by -0.1 to +0.1 eV for Sn, -1.2 to -0.3 eV for Ti, -1.1 to -0.3 eV for Cr, +0.3 to +0.4 eV for Fe and +0.2 to +0.9 eV for Co (at most 0.3%), and no other element was tested. A distance between such a line and another element's has that error too, and shifts between like compounds should be surer. On the molecules by which we chose the PAW files, r²SCAN's shifts differed on average from those of all-electron PySCF, whose whole core relaxes, by 0.18 eV for Si (7%; 6 molecules; 0.11 eV in the final-state part alone), 0.04 eV for N (1%; 8 molecules; 0.02 eV in the final-state part alone), 0.05 eV for C (1%; 10 molecules; 0.03 eV in the final-state part alone) and 0.15 eV for Al (6%; 6 molecules; 0.09 eV in the final-state part alone). In tests on a few insulators and semiconductors, a line moved by 0.03 eV on average and 0.16 at most with the holes twice as far apart, at the same coverage (21 holes, in PBEsol); by 0.03 eV on average and 0.10 at most with a thicker slab (9 holes, in PBEsol); by 0.01 eV on average and 0.08 at most with a finer k-mesh (15 holes, in PBEsol); by 0.03 eV on average and 0.13 at most with a cutoff of 600 eV and exact projectors (9 holes, in r²SCAN). Between our thin slabs of one compound, the distance of the substrate's own lines from each other varies by up to about 0.4 eV (0.7 in SrTiO₃). No shift of a surface species from a free molecule was checked against measurements, and such a one also has the error of the face's vacuum level. The lines are for this coverage, and include the field of the species in the other cells. In three PBEsol tests outside metals, a quarter of the coverage moved a line by 0.14 to 0.37 eV, or 14 to 27% of the species' change to the vacuum level. A line also depends on its structure: bonds 0.02 Å shorter moved one molecule's Hf 4f by 0.22 eV.", "substrate": {"about": "Its own lines are of a hole on one atom near the clean slab's middle, which is only 4 Å under its outermost atoms, moved by their initial-state shifts to the mean of that element's atoms there.", "binding_energy_eV": {"Al 2p3/2": {"r²SCAN": 77.53, "HSE06": 77.4, "PBEsol": 77.48}, "N 1s": {"r²SCAN": 401.11, "HSE06": 401.12, "PBEsol": 401.35}}, "electronic_permittivity_in_the_slab's_middle_in_r²SCAN": 4.3, "change_of_the_vacuum_level_from_the_clean_face's_in_r²SCAN_eV": -1.03}, "lines": [{"line": "Si 2p3/2", "atom": "Si1", "which_is": "Si in SiMe3(NHSiMe3), bonded to N and 3 C", "atoms_like_it_with_itself": 2, "bond_lengths_ang": {"N": [1.81], "C": [1.86, 1.87, 1.88]}, "height_over_the_clean_face's_outermost_heavy_atom_ang": 3.0, "binding_energy_eV": {"r²SCAN": 106.61, "HSE06": 106.61, "PBEsol": 106.55}, "shifts": [{"from": "free SiMe3(NHSiMe3)'s Si bonded to N and 3 C", "eV": {"r²SCAN": 0.71, "HSE06": 0.7, "PBEsol": 0.67}, "initial-state_part_in_r²SCAN_eV": 1.81, "final-state_part_in_r²SCAN_eV": -1.1}], "in_r²SCAN": {"bader_charge_without_and_with_the_hole_e": [2.83, 2.02], "species'_gain_of_bader_electrons_with_the_hole": 0.15, "correction_for_the_hole's_images_already_included_eV": 2.42}}, {"line": "N 1s", "atom": "N2", "which_is": "N in SiMe3(NHSiMe3), bonded to H and 2 Si, and to Al of the surface", "atoms_like_it_with_itself": 1, "bond_lengths_ang": {"H": [1.05], "Si": [1.81, 1.82], "surface Al": [2.09]}, "hydrogen_bonds": ["donated to N, 2.01 Å from the H"], "height_over_the_clean_face's_outermost_heavy_atom_ang": 2.0, "binding_energy_eV": {"r²SCAN": 403.97, "HSE06": 404.01, "PBEsol": 404.01}, "shifts": [{"from": "the substrate's own line", "eV": {"r²SCAN": 2.86, "HSE06": 2.88, "PBEsol": 2.65}, "initial-state_part_in_r²SCAN_eV": 2.38, "final-state_part_in_r²SCAN_eV": 0.48}, {"from": "free SiMe3(NHSiMe3)'s N bonded to H and 2 Si", "eV": {"r²SCAN": 0.86, "HSE06": 0.89, "PBEsol": 0.82}, "initial-state_part_in_r²SCAN_eV": 2.34, "final-state_part_in_r²SCAN_eV": -1.48}], "in_r²SCAN": {"bader_charge_without_and_with_the_hole_e": [-2.09, -1.68], "species'_gain_of_bader_electrons_with_the_hole": 0.19, "correction_for_the_hole's_images_already_included_eV": 2.32}}, {"line": "C 1s", "atom": "C3", "which_is": "C in SiMe3(NHSiMe3), bonded to 3 H and Si", "atoms_like_it_with_itself": 6, "bond_lengths_ang": {"H": [1.09, 1.09, 1.09], "Si": [1.87]}, "height_over_the_clean_face's_outermost_heavy_atom_ang": 4.5, "binding_energy_eV": {"r²SCAN": 290.14, "HSE06": 290.15, "PBEsol": 290.15}, "shifts": [{"from": "free SiMe3(NHSiMe3)'s C bonded to 3 H and Si", "eV": {"r²SCAN": 0.55, "HSE06": 0.54, "PBEsol": 0.51}, "initial-state_part_in_r²SCAN_eV": 1.45, "final-state_part_in_r²SCAN_eV": -0.9}], "in_r²SCAN": {"bader_charge_without_and_with_the_hole_e": [-0.74, -1.41], "species'_gain_of_bader_electrons_with_the_hole": 0.13, "range_of_the_like_atoms'_initial-state_shifts_from_this_one_eV": [-0.44, 0.22], "correction_for_the_hole's_images_already_included_eV": 2.58}}, {"line": "Al 2p3/2", "atom": "Al4", "which_is": "surface Al bonded to 3 N, and to N of the species", "atoms_like_it_with_itself": 1, "bond_lengths_ang": {"N": [1.8, 1.89, 1.9], "species N": [2.09]}, "height_over_the_clean_face's_outermost_heavy_atom_ang": 0.1, "binding_energy_eV": {"r²SCAN": 77.97, "HSE06": 77.86, "PBEsol": 77.89}, "shifts": [{"from": "the substrate's own line", "eV": {"r²SCAN": 0.43, "HSE06": 0.46, "PBEsol": 0.41}, "initial-state_part_in_r²SCAN_eV": 0.35, "final-state_part_in_r²SCAN_eV": 0.08}], "in_r²SCAN": {"bader_charge_without_and_with_the_hole_e": [2.4, 2.64], "correction_for_the_hole's_images_already_included_eV": 2.11}}], "agreement_of_the_functionals": {"shifts_whose_sign_they_agree_on": 5, "shifts_whose_sign_they_disagree_on": 0, "their_mean_span": "0.09 eV, or 8% of the shifts' mean size"}, "clean_face's_top_atoms'_binding_energies_in_r²SCAN_eV": ["N bonded to 3 Al, 0.0 Å deep: 400.17", "Al bonded to 3 N, 0.2 Å deep: 78.31", "Al bonded to 4 N, 0.8 Å deep: 77.14", "N bonded to 4 Al, 0.8 Å deep: 401.69"], "structure": {"about": "In Å, with z along the outward normal. The atoms with lines are numbered, and the rest of the species and the slab's nearest atoms follow.", "cell_ang": [[13.624, 0.0, 0.0], [-4.855, 12.462, 0.0], [0.0, 0.0, 25.0]], "atoms": ["Si1 0.00 0.00 0.00", "N2 1.30 -0.73 -1.04", "C3 0.75 0.86 1.49", "Al4 0.69 -1.38 -2.93", "H 1.33 1.72 1.16", "H -0.08 1.24 2.10", "H 1.38 0.25 2.13", "C -0.90 1.39 -0.88", "H -0.30 1.95 -1.62", "H -1.14 2.17 -0.15", "H -1.89 1.02 -1.19", "C -1.26 -1.31 0.39", "H -1.00 -1.96 1.23", "H -1.41 -1.92 -0.50", "H -2.21 -0.82 0.62", "C 3.82 -0.49 0.49", "Si 2.47 -1.66 0.00", "C 1.63 -2.52 1.43", "C 3.29 -3.07 -0.91", "H 4.36 -0.20 -0.41", "H 4.53 -0.99 1.16", "H 3.47 0.42 0.99", "H 1.12 -1.90 2.16", "H 0.93 -3.27 1.06", "H 2.43 -3.06 1.96", "H 3.99 -3.57 -0.24", "H 3.93 -2.64 -1.70", "H 2.53 -3.84 -1.16", "H 1.90 0.02 -1.46", "N -0.63 -2.61 -2.96", "N 2.24 -2.03 -3.80", "N 0.14 0.21 -3.80", "Al 2.78 -3.67 -3.15", "N 3.01 0.80 -2.95", "Al -1.45 0.86 -3.16", "N 5.13 -1.45 -3.00", "N 0.90 3.07 -3.00", "N 1.49 -4.88 -3.02", "N -2.75 -0.35 -3.01", "N 4.38 -4.29 -3.85", "Al 1.51 1.52 -3.78", "Al 5.77 -3.00 -3.78", "Al 3.63 -0.74 -3.78", "N -1.98 2.49 -3.85", "Al -0.60 3.80 -3.78", "Al 0.01 -4.11 -3.76", "Al -2.08 -1.87 -3.77", "Al 1.79 -2.44 -5.63", "Al -0.30 -0.21 -5.63", "Al -3.58 3.12 -3.22", "Al 6.41 -0.27 -3.22", "Al -4.22 0.39 -3.78", "Al 4.29 2.00 -3.21"]}, "run_times": ["the ground state of a slab in VASP, in PBEsol and then r²SCAN and then HSE06, with its answer to a field (204 atoms): 2,005 s on 16 vCPUs (Intel Xeon).", "a core hole of a slab in VASP, in PBEsol and then r²SCAN and then HSE06, 4 runs (204 atoms): 988 to 1,898 s each on 16 vCPUs (Intel Xeon)."]}